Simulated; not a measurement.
{"formula": "Sr2V3O9", "space_group": "Cc", "property": "lattice thermal conductivity", "of": {"temperature_K": 600}, "method": {"name": "the phonons' Boltzmann equation by relaxation times, with three-phonon and isotope scattering but none by spins, and wave-like tunnelling between branches, on forces from r²SCAN+U", "program": "The DFT code and phono3py 4.13, with our own scripts for the force constants", "known_error": "In our tests near 300 K, some in PBEsol, crystals that were too anharmonic for this method or had imaginary modes came out at 0.3 to 4 times the measured value."}, "notes": ["The crystal is taken as perfectly ordered, and any mixing of its elements on one kind of site, as in a solid solution, would usually lower the conductivity, and greatly if their masses differ widely.", "An element's sites are numbered in the order in which the structure lists them.", "Wavevectors q are in the reciprocal axes of the conventional cell.", "The remaining notes are on the crystal's structure and ground state.", "r²SCAN+U can choose the wrong magnetic order, or give one to a crystal that really has none.", "A U can give moments to a compound with one d electron that really has none, as it does the metal SrVO₃, and VO₂, whose ions really pair."], "caution": "Some of these results are doubtful; see the notes after them.", "structure": {"cell": {"a": 7.555, "b": 16.254, "c": 6.96, "beta": 119.86}, "sites": [["Sr", "4a", 0, 0.0483, 0], ["Sr", "4a", 0.0033, 0.3745, 0.5007], ["V", "4a", 0.0016, 0.4211, 0.0008], ["V", "4a", 0.0024, 0.1602, 0.5028], ["V", "4a", 0.22, 0.2448, 0.2195], ["O", "4a", 0.0023, 0.2126, 0.0093], ["O", "4a", 0.1161, 0.0988, 0.7289], ["O", "4a", 0.1435, 0.3601, 0.2379], ["O", "4a", 0.1646, 0.4821, 0.9722], ["O", "4a", 0.1702, 0.2236, 0.4726], ["O", "4a", 0.3343, 0.2746, 0.0279], ["O", "4a", 0.3381, 0.0193, 0.5319], ["O", "4a", 0.3618, 0.1388, 0.2616], ["O", "4a", 0.3885, 0.4025, 0.7794]], "relaxed_in": "r²SCAN+U (U = 1 eV on V)", "starting_structure": "a calculated one from the Materials Project"}, "values": {"conductivity_W_per_m_K": null}, "ground_state": {"method": "r²SCAN+U", "program": "dft", "energy_above_hull_meV_per_atom": 0, "magnetic_order": "antiferromagnetic"}, "notes_on_the_results": {"notes": ["The conductivity isn't settled, since the fitted force constants give imaginary phonons, among them one of 27i cm⁻¹ at q = (1/4, 1/12, 1/4) (in the Brillouin zone of Cc), with 49% of its kinetic energy on O (11% on O7) and 41% on Sr (21% on Sr1 and 20% on Sr2), so the crystal may be unstable at 0 K in this method, though the error from the fit or the k-points can be as large in a soft mode.", "With the imaginary modes simply left out, phono3py gives 1.2 W/(m K) at 600 K, as a mean over directions, with principal values from 1.0 to 1.4. That is by relaxation times and tunnelling, and without four-phonon scattering. It may be far off, and counts as no value. In our test in DFT, five real crystals with modes of up to 110i cm⁻¹ came out at 0.3 to 1.9 times their measured conductivities.", "The forces are those of the antiferromagnetic state that was calculated, at 0 K. Its spins or orbitals then have less symmetry than the crystal, so the fit averages the force constants over their domains, and misses the harmonic forces by 0.3%. Heat that the spins carry is left out, and so is their scattering of phonons. That scattering would lower the lattice's part, above all where the spins are disordered. In our test at 300 K, MnF₂, MnO and MnTe, and NiO and Fe₂O₃ with a U, came out at 0.7 to 1.4 times their measured conductivities, but Cr₂O₃ at 3.4 times.", "In its harmonic spectrum, by frozen waves, a mode at Γ or on the zone's boundary is too soft, beside the calculation's noise, to be sure of its frequency or that it's real."]}, "run_times": {"this_property": ["Drawing of randomly displaced supercells: 9 s on 4 vCPUs (AMD EPYC).", "r²SCAN+U single point, 58 runs (spin-polarised): from 70 s (168 atoms, 4 k-points) to 15 min (280 atoms, 4 k-points) on 16 vCPUs, summing to 4.5 h.", "r²SCAN+U single point, 14 runs (spin-polarised): from 6 s (168 atoms, 4 k-points) to 9 s (168 atoms, 2×2×2 k-mesh) on one H100 GPU, summing to 1.8 min.", "r²SCAN+U single point, 2 runs (168 atoms, 3 k-points, spin-polarised): 4.5 to 5.6 min each on 4 vCPUs (Intel Xeon 6975P-C).", "PBEsol+U single point, 3 runs (56 atoms, spin-polarised): from 56 s (18 k-points) to 4.0 min (60 k-points) on 4 vCPUs, summing to 5.9 min.", "PBEsol+U search for the lowest filling of the orbitals (56 atoms, 4 k-points, spin-polarised, light settings): 71 s on 4 vCPUs (AMD EPYC 9R45).", "PBEsol+U relaxation (56 atoms, 18 k-points, spin-polarised, 6 steps): 44 s on 16 vCPUs (AMD EPYC).", "PBEsol+U single point with band energies (56 atoms, 60 k-points, bands at 68 k-points, spin-polarised): 3.8 min on 16 vCPUs (AMD EPYC).", "PBEsol+U single point with band energies (56 atoms, 60 k-points, bands at 29 k-points, spin-polarised): 8 s on one H100 GPU.", "PBEsol+U DFPT permittivity and Born charges with their ground state (56 atoms, 24 k-points, further k-points of its own for the field's response, spin-polarised): 6.9 min on 16 vCPUs (Intel Xeon 6975P-C).", "phono3py, harmonic phonons, after a fit of force constants to given forces (28 atoms, 210 q-points): 17 min on 32 vCPUs (AMD EPYC).", "phono3py, phonon Boltzmann transport by relaxation times with three-phonon scattering, after a fit of force constants to given forces (28 atoms, 210 q-points): 16 min on 32 vCPUs (Intel Xeon).", "Together these used 94 vCPU-hours and 1.9 min of an H100."]}}